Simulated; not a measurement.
{"formula": "Hf3TaC4", "space_group": "R-3m", "property": "orbital make-up of the electronic states", "method": {"name": "r²SCAN, with Löwdin's projections of the states", "program": "our DFT code", "known_error": "In our tests on 61 crystals, our DFT code and VASP agreed within 0.05 eV on a centre and 1 point on a share nine times in ten, but another choice of orbitals often changes a share by 10 to 60% of itself, and typically moves a centre by 0.1 eV, or by 0.3 for an early metal's d and 0.7 for a metal's p."}, "notes": ["Our DFT code projects the states on free atoms' orbitals, made orthogonal by Löwdin's method, and our own script averages over energy, so counts and shares are approximate.", "A shell's centre is the mean energy of the middle 80% of its filled states, over all its element's atoms, and its marks are the means around their 10% and 90% points. Its count includes its share of the bonds, so a formally empty shell has one too.", "Energies are from the Fermi level, and states are counted down to −17 eV. A shell may have gaps between its marks, so its centre is a mean and needn't be a level. Weight in a distant band can pull a mark far out, and the centre too.", "Densities of states are of both spins, and are converged to about 5%, except beside narrow peaks and in dips. Those at the Fermi level are averaged over about 0.1 eV, so beside a steep edge they take in its tail.", "The rest of the states lies in shells that aren't named, such as most elements' outer s, or in no orbital, as between the atoms. Most metals' empty p shells aren't projected on, so their neighbours' counts and shares take in part of that weight.", "These states are calculated without spin–orbit coupling, which would split Hf 5d and Ta 5d."], "structure": {"cell": {"a": 3.245, "c": 31.853}, "sites": [["Hf", "3a", 0, 0, 0], ["Hf", "6c", 0, 0, 0.2493], ["Ta", "3b", 0, 0, 0.5], ["C", "6c", 0, 0, 0.1273], ["C", "6c", 0, 0, 0.3758]], "relaxed_in": "r²SCAN", "starting_structure": "a calculated one, made by putting other elements into a structure from the Materials Project or the Crystallography Open Database and relaxing it with the learned potential PET-OMat"}, "values": {"filled_shells": {"Hf 5d": {"electrons_per_atom": 2.8, "centre_eV": null, "lower_mark_eV": null, "upper_mark_eV": -1.9}, "Ta 5d": {"electrons_per_atom": 3.6, "centre_eV": null, "lower_mark_eV": null, "upper_mark_eV": -1.7}, "C 2p": {"electrons_per_atom": 3.4, "centre_eV": -3.61, "lower_mark_eV": -5.8, "upper_mark_eV": -1.6}}, "states_at_the_fermi_level_per_eV_per_atom": 0.2, "mean_states_per_eV_per_atom_in_ranges_from_the_fermi_level": {"−1.5 to 0 eV": 0.17, "−0.3 to 0 eV": 0.18, "0 to 0.3 eV": 0.23, "0 to 1.5 eV": 0.24}, "shares_at_the_fermi_level_percent": {"C 2p": 36, "Hf 5d": 30, "Ta 5d": 29, "the rest": 4}, "states_at_the_fermi_level_per_eV_per_atom_of_its_element": {"Hf 5d": 0.16, "Ta 5d": 0.47, "C 2p": 0.15}}, "ground_state": {"method": "r²SCAN", "program": "our DFT code", "energy_above_hull_meV_per_atom": 10, "magnetic_order": "none"}, "notes_on_the_results": {"notes": ["Part of Hf 5d lies far down, among the s bands, which pull its lower mark down to −10.9 eV, and can pull its centre too, which comes out at −4.29 eV, so neither is given as a value.", "Part of Ta 5d lies far down, among the s bands, which pull its lower mark down to −10.6 eV, and can pull its centre too, which comes out at −4.73 eV, so neither is given as a value.", "Within 1.5 eV of the Fermi level the density of states, per eV and atom and averaged over about 0.1 eV, is highest (0.30) at +0.95 eV. Within 1.5 eV of the Fermi level it is lowest (0.13) at −0.90 eV.", "The remaining notes are on the crystal's structure and ground state.", "The crystal lies 10 meV per atom above another structure of this formula, one from Alexandria in space group Cmmm."]}, "run_times": {"this_property": ["Our DFT code, r²SCAN single point with density of states (8 atoms, 13×13×13 k-mesh, 23×23×23 k-mesh for the density of states): 38 s on 16 vCPUs (Intel Xeon)."]}}